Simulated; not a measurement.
{"molecule": "CrOF", "what": "The cross section and rate for the ionisation of fluorooxochromium by electrons, with its polarisability, in the gas", "formula": "CrFO", "about": "Each species is calculated as one molecule in vacuum, in its lowest form found. Molecules are chosen to fill series, and some have never been made.", "series": ["The ions of MOF, in the gas", "The ions of Cr(O)X, in the gas", "The ions of CrOₙF, in the gas", "The ions of CrOFₙ, in the gas"], "method": {"structure": "The lowest form found of the neutral, a quartet, from starts that the learned potential OrbMol-v2 proposed. It was relaxed in ωB97X-D3(BJ), in PySCF.", "cross_section": "The binary-encounter-Bethe (BEB) model of Kim and Rudd (Phys. Rev. A 50, 3954), a formula with no fitted constant, on the binding and kinetic energies of Hartree–Fock orbitals from PySCF 2.15.1. Those are in def2-TZVP. The level with the largest share (95%) of the orbital that ωB97X-D3(BJ)'s ion lacks is moved to ωB97M-V's vertical ionisation energy, as is any that lies above that, and the others keep Hartree–Fock's energies, which are often too deep. The rates depend strongly on those levels, so they're rougher than the peak. It's the total over all the ions that a collision gives, but leaves out excitation followed by autoionisation. Orbitals of like energies are listed together. Atoms beyond Ne have that basis uncontracted, and SBKJC core potentials, after Huo and Kim (Chem. Phys. Lett. 319, 576). Ionisation from those cores is left out.", "on_G₀W₀'s_levels": "The same sum, on ωB97X-D3(BJ)'s orbitals in that basis, with their binding energies from PySCF's G₀W₀ (density-fitted, by analytic continuation), and with no level moved. Each estimates a band of the photoelectron spectrum, without spin–orbit coupling, though beyond about 20 eV a real band often breaks up into satellites. Levels that DFT puts deeper than 40 eV only keep DFT's energies, and are marked so. A level's make-up is Löwdin's, in the free atoms' orbitals. Each spin has levels of its own, which only roughly stand for the ion's multiplets.", "dipole_and_polarisability": "ωB97M-V without its VV10 term, in PySCF, with all electrons in x2c-TZVPPall and diffuse functions. The polarisability is the electronic part alone, from the dipole in small static fields."}, "checks_against_measurements": ["On 1 measured peak cross section of a transition metal's compound, BEB on Hartree–Fock's levels is off by 0.30 Å² (2.0%), but that is too few to judge. BEB on G₀W₀'s levels is off by 9.7%.", "The rates, and the cross sections away from the peak, aren't checked.", "On 23 measured first photoelectron bands of transition metals' compounds (mostly closed shells), G₀W₀ is off by a mean of 0.25 eV (2.6%) and at most 0.7 eV, which passes the limit of 5% that was set beforehand. Their deeper levels aren't checked.", "On 16 measured polarisabilities (of hydrides, halides, three metallocenes and OsO4), ωB97M-V is off by a mean of 0.31 Å³ (3.6%), which passes the limit of 6% that was set beforehand, as do its trends. It had no case like this one, so this counts as unchecked."], "doubts": ["Some of these results are doubtful; see the notes after them."], "vertical_ionisation_energy_eV": {"ωB97M-V": 9.61, "PBE0-D3(BJ)": 9.63, "r²SCAN-D4": 9.5, "B2GP-PLYP-D3(BJ)": 10.02, "CCSD(T)": 9.58}, "Hartree–Fock_orbitals_[binding_eV,kinetic_eV,electrons]": [[10.8, 79.9, 1, "moved to the ionisation energy"], [13.3, 114.4, 1], [13.5, 70.0, 1], [14.9, 92.8, 1], [15.4, 76.4, 1], [15.4, 107.6, 1], [15.6, 66.8, 1], [15.7, 138.3, 1], [16.0, 77.7, 2], [16.4, 109.4, 1], [17.1, 78.6, 1], [17.1, 94.1, 1], [17.8, 72.4, 1], [18.2, 98.0, 1], [32.1, 83.0, 1], [36.1, 89.1, 1], [40.6, 106.2, 2], [56.4, 82.9, 1], [57.8, 83.7, 1], [59.3, 80.2, 1], [67.4, 84.0, 3], [93.7, 45.5, 1], [101.7, 46.0, 1], [560.3, 794.5, 2], [713.4, 1013.4, 2]], "BEB_cross_section_Å²": {"10 eV": 0.0144, "12 eV": 0.0937, "15 eV": 0.261, "20 eV": 1.08, "30 eV": 2.63, "50 eV": 4.21, "70 eV": 4.88, "100 eV": 5.21, "200 eV": 4.81, "500 eV": 3.22, "1000 eV": 2.07}, "its_peak": {"eV": 113, "Å²": 5.23}, "BEB_rate_coefficient_for_Maxwellian_electrons_m³_per_s": {"kT = 2 eV": {"value": 5.5e-17, "with_the_methods'_highest_and_lowest_ionisation_energies": [4.6e-17, 5.8e-17]}, "kT = 3 eV": {"value": 5.1e-16, "with_the_methods'_highest_and_lowest_ionisation_energies": [4.6e-16, 5.2e-16]}, "kT = 5 eV": {"value": 4e-15, "with_the_methods'_highest_and_lowest_ionisation_energies": [3.8e-15, 4.1e-15]}, "kT = 10 eV": {"value": 2.6e-14, "with_the_methods'_highest_and_lowest_ionisation_energies": [2.5e-14, 2.6e-14]}}, "on_G₀W₀'s_levels": {"G₀W₀_levels_[binding_eV,kinetic_eV,electrons,make-up]": [[9.5, 78.7, 1, "33% Cr 3d, 32% O 2p"], [11.6, 127.0, 2, "65% Cr 3d"], [12.8, 73.8, 1, "73% O 2p"], [13.1, 89.7, 1, "41% O 2p, 29% F 2p"], [13.1, 96.5, 1, "50% Cr 3d, 43% O 2p"], [13.3, 67.8, 1, "76% O 2p"], [13.4, 75.9, 1, "70% O 2p"], [13.4, 99.6, 1, "40% O 2p, 33% Cr 3d"], [14.7, 82.7, 3, "78% F 2p"], [14.9, 87.6, 1, "68% F 2p, 21% Cr 3d"], [15.5, 85.8, 1, "77% F 2p"], [15.9, 95.6, 1, "55% F 2p, 25% Cr 3d"], [28.2, 86.4, 1, "85% O 2s"], [29.0, 87.7, 1, "87% O 2s"], [35.5, 107.9, 2, "93% F 2s"], [52.8, 83.3, 2, "100% Cr 3p", "DFT's"], [54.6, 81.2, 1, "96% Cr 3p", "DFT's"], [57.1, 83.8, 3, "99% Cr 3p", "DFT's"], [83.5, 45.3, 1, "98% Cr 3s", "DFT's"], [87.0, 45.8, 1, "98% Cr 3s", "DFT's"], [523.6, 793.9, 2, "100% O 1s", "DFT's"], [672.9, 1012.9, 2, "100% F 1s", "DFT's"]], "BEB_cross_section_Å²": {"10 eV": 0.0182, "12 eV": 0.112, "15 eV": 0.552, "20 eV": 1.8, "30 eV": 3.6, "50 eV": 5.38, "70 eV": 6.1, "100 eV": 6.4, "200 eV": 5.78, "500 eV": 3.8, "1000 eV": 2.42}, "its_peak": {"eV": 106, "Å²": 6.4}, "BEB_rate_coefficient_for_Maxwellian_electrons_m³_per_s": {"kT = 2 eV": 9.1e-17, "kT = 3 eV": 8.5e-16, "kT = 5 eV": 6.2e-15, "kT = 10 eV": 3.6e-14}, "agreement": "Its first level, at 9.52 eV, is 1% below ωB97M-V's vertical ionisation energy. Its peak is 22% above that on Hartree–Fock's levels, and its rate at kT = 3 eV is 67% above theirs."}, "in_ωB97M-V": {"dipole_moment_D": 2.2, "mean_polarisability_Å³": 5.38}, "atoms_in_ωB97X-D3(BJ)_Å": "Cr 0.000 0.000 0.000; O 1.554 0.130 0.212; F -1.305 0.645 -1.010", "notes_on_the_results": {"doubts": ["In the reference determinant of B2GP-PLYP-D3(BJ), CrOF is a mixture of spins (⟨S²⟩ is 4.19, against 3.75 for a pure quartet), which makes B2GP-PLYP-D3(BJ) less sure.", "In ωB97M-V, CrOF⁺ at the neutral's structure is a mixture of spins (⟨S²⟩ is 2.23, against 2.00 for a pure triplet), and no energy is corrected for that."]}, "run_times": ["ωB97X-D3(BJ) relaxations of a neutral species, with its vibrations, and its single points in four functionals and with spin–orbit coupling, and its ions at that structure, its Hartree–Fock orbitals and its dipole in small fields, in PySCF (3 atoms): 427 s on 4 vCPUs (AMD EPYC).", "ωB97X-D3(BJ) single points of a neutral and its cation, with the neutral's Hartree–Fock orbitals and G0W0 levels, in PySCF (3 atoms): 37 s on 4 vCPUs (Intel Xeon)."]}